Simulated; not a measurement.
{"material": "amorphous Al₀.₇Be₀.₃O₁.₃₅ on 4H-SiC", "family": "amorphous insulators on GaN and silicon carbide", "design": {"channel": "4H-SiC", "host": "Al", "guest": "Be", "share": 0.3, "nitrogen": 0}, "what": "one periodic stack of amorphous Al₀.₇Be₀.₃O₁.₃₅ and 4H-SiC(0001), with two interfaces", "formula": "Al36Be15C120H24O81Si120", "method": "Quenched from the melt with the learned potential PET-MAD, and partly relaxed in r²SCAN with the channel's inner planes held. The barriers use this stack's line-up, HSE06 edges for the channel, and dielectric-dependent PBE0 edges for the vibrating glass. The channel is two mirrored halves, whose backs are capped with hydrogen and face each other across a gap.", "check_against_measurements": {"summary": "Barriers for holes were compared with 18 photoemission values from three groups, mostly of simple oxides on GaN. A change of insulator within one group's values was 0.63 eV off, against 1.03 eV for predicting no change, but among the metal oxides alone it was hardly better than predicting no change. Barriers for electrons failed the same check (1.6 eV off, no better than no change), and oxynitrides, the interface's own dipole and the other properties are unchecked.", "properties": {"barrier for holes": {"bar": "missed, with an error in a change of 0.63 eV, where 0.5 was allowed and predicting no change gives 1.03", "least_change_taken_as_resolved": "0.65 eV"}}, "failed": {"barrier for electrons": "an error in a change of 1.63 eV, against a bar of 0.50 and 1.60 for predicting no change"}}, "known_limit": "Against 12 measured cases on GaN and SiC, ten of this method's conduction edges were within about 0.8 eV, as often high as low. MgO's was about 3 eV too low, and that of an oxide of Al and Ti 1.5 eV too high. So a change in the barrier for electrons between insulators was no better than predicting none.", "caveats": ["By our own rule, a cell is partly crystallised if its cations' strongest Bragg peak is over half a perfect crystal's. Glassy ones have 0.15 to 0.4 of it, and some lie between.", "The hybrid's gaps of these glasses can miss those of real films by about 2 eV either way. Silica's is 9.9 eV against a measured 8.9 (Afanas'ev and Stesmans, 2000), and MgO's barriers on GaN are 2.3 eV for holes and 0.1 for electrons, against a measured 1.2 and 2.8 (Supardan and colleagues, 2019)."], "against_photoemission": "This very pair wasn't compared. In the check's Al₂O₃ on 4H-SiC, the insulator's conduction edge over the channel's valence edge is 0.82 eV below one group's measured value, and the barrier for holes is 0.71 eV above one group's measured value. This design may miss by another amount.", "quench_ps": 13.8, "partly_crystallised": false, "strongest_bragg_peak_of_the_cations": 0.253, "barriers_ev": {"electrons": 1.003, "holes": 3.329}, "r2scan_gap_at_one_k_point_ev": 1.476, "largest_force_left_ev_angstrom": 0.125, "structure_from_learned_potential": {"lattice_angstrom": [[9.228, 5.328, 0.0], [-9.228, 5.328, 0.0], [0.0, 0.0, 44.256]], "sites_fractional": [["Si", 0.9994, 0.4948, 0.6217], ["Si", 0.1687, 0.8422, 0.6196], ["Si", 0.0022, 0.0105, 0.6164], ["Si", 0.1749, 0.3433, 0.615], ["Si", 0.3411, 0.6756, 0.6213], ["Si", 0.3296, 0.1725, 0.6183], ["Si", 0.5134, 0.511, 0.6202], ["Si", 0.6703, 0.8391, 0.6179], ["Si", 0.4985, 0.0082, 0.6187], ["Si", 0.6681, 0.3388, 0.6194], ["Si", 0.8438, 0.6788, 0.6192], ["Si", 0.8344, 0.1709, 0.617], ["C", 0.1668, 0.6689, 0.6084], ["C", 0.3325, 0.0056, 0.6044], ["C", 0.1685, 0.1734, 0.6027], ["C", 0.3438, 0.5113, 0.6051], ["C", 0.5028, 0.8413, 0.6055], ["C", 0.5006, 0.3373, 0.6058], ["C", 0.6757, 0.6752, 0.6043], ["C", 0.8343, 0.005, 0.6033], ["C", 0.6675, 0.1718, 0.6047], ["C", 0.8388, 0.5065, 0.6066], ["C", 0.0052, 0.8425, 0.6047], ["C", 0.0026, 0.3374, 0.604], ["Si", 0.1663, 0.6666, 0.5635], ["Si", 0.333, 0.0008, 0.562], ["Si", 0.1671, 0.1674, 0.561], ["Si", 0.3362, 0.5028, 0.5624], ["Si", 0.5001, 0.8344, 0.5626], ["Si", 0.4999, 0.334, 0.5627], ["Si", 0.6681, 0.6678, 0.5621], ["Si", 0.8331, 0.0004, 0.5613], ["Si", 0.6662, 0.1672, 0.5621], ["Si", 0.8346, 0.5012, 0.5629], ["Si", 0.0006, 0.8345, 0.562], ["Si", 0.0, 0.3344, 0.5617], ["C", 0.1667, 0.5, 0.5482], ["C", 0.3333, 0.8333, 0.5482], ["C", 0.1667, 1.0, 0.5482], ["C", 0.3333, 0.3333, 0.5482], ["C", 0.5, 0.6667, 0.5482], ["C", 0.5, 0.1667, 0.5482], ["C", 0.6667, 0.5, 0.5482], ["C", 0.8333, 0.8333, 0.5482], ["C", 0.6667, 1.0, 0.5482], ["C", 0.8333, 0.3333, 0.5482], ["C", 0.0, 0.6667, 0.5482], ["C", 0.0, 0.1667, 0.5482], ["Si", 0.1667, 0.5, 0.5054], ["Si", 0.3333, 0.8333, 0.5054], ["Si", 0.1667, 1.0, 0.5054], ["Si", 0.3333, 0.3333, 0.5054], ["Si", 0.5, 0.6667, 0.5054], ["Si", 0.5, 0.1667, 0.5054], ["Si", 0.6667, 0.5, 0.5054], ["Si", 0.8333, 0.8333, 0.5054], ["Si", 0.6667, 1.0, 0.5054], ["Si", 0.8333, 0.3333, 0.5054], ["Si", 0.0, 0.6667, 0.5054], ["Si", 0.0, 0.1667, 0.5054], ["C", 0.1667, 0.6667, 0.4912], ["C", 0.3333, 0.0, 0.4912], ["C", 0.1667, 0.1667, 0.4912], ["C", 0.3333, 0.5, 0.4912], ["C", 0.5, 0.8333, 0.4912], ["C", 0.5, 0.3333, 0.4912], ["C", 0.6667, 0.6667, 0.4912], ["C", 0.8333, 0.0, 0.4912], ["C", 0.6667, 0.1667, 0.4912], ["C", 0.8333, 0.5, 0.4912], ["C", 0.0, 0.8333, 0.4912], ["C", 0.0, 0.3333, 0.4912], ["Si", 0.1667, 0.6667, 0.4485], ["Si", 0.3333, 0.0, 0.4485], ["Si", 0.1667, 0.1667, 0.4485], ["Si", 0.3333, 0.5, 0.4485], ["Si", 0.5, 0.8333, 0.4485], ["Si", 0.5, 0.3333, 0.4485], ["Si", 0.6667, 0.6667, 0.4485], ["Si", 0.8333, 0.0, 0.4485], ["Si", 0.6667, 0.1667, 0.4485], ["Si", 0.8333, 0.5, 0.4485], ["Si", 0.0, 0.8333, 0.4485], ["Si", 0.0, 0.3333, 0.4485], ["C", 1.0, 0.5, 0.4344], ["C", 0.1667, 0.8333, 0.4344], ["C", 0.0, 0.0, 0.4344], ["C", 0.1667, 0.3333, 0.4344], ["C", 0.3333, 0.6667, 0.4344], ["C", 0.3333, 0.1667, 0.4344], ["C", 0.5, 0.5, 0.4344], ["C", 0.6667, 0.8333, 0.4344], ["C", 0.5, 1.0, 0.4344], ["C", 0.6667, 0.3333, 0.4344], ["C", 0.8333, 0.6667, 0.4344], ["C", 0.8333, 0.1667, 0.4344], ["Si", 1.0, 0.5, 0.3916], ["Si", 0.1667, 0.8333, 0.3916], ["Si", 0.0, 0.0, 0.3916], ["Si", 0.1667, 0.3333, 0.3916], ["Si", 0.3333, 0.6667, 0.3916], ["Si", 0.3333, 0.1667, 0.3916], ["Si", 0.5, 0.5, 0.3916], ["Si", 0.6667, 0.8333, 0.3916], ["Si", 0.5, 1.0, 0.3916], ["Si", 0.6667, 0.3333, 0.3916], ["Si", 0.8333, 0.6667, 0.3916], ["Si", 0.8333, 0.1667, 0.3916], ["C", 0.1667, 0.6667, 0.3774], ["C", 0.3333, 0.0, 0.3774], ["C", 0.1667, 0.1667, 0.3774], ["C", 0.3333, 0.5, 0.3774], ["C", 0.5, 0.8333, 0.3774], ["C", 0.5, 0.3333, 0.3774], ["C", 0.6667, 0.6667, 0.3774], ["C", 0.8333, 0.0, 0.3774], ["C", 0.6667, 0.1667, 0.3774], ["C", 0.8333, 0.5, 0.3774], ["C", 0.0, 0.8333, 0.3774], ["C", 0.0, 0.3333, 0.3774], ["H", 0.1667, 0.6667, 0.3532], ["H", 0.3333, 0.0, 0.3532], ["H", 0.1667, 0.1667, 0.3532], ["H", 0.3333, 0.5, 0.3532], ["H", 0.5, 0.8333, 0.3532], ["H", 0.5, 0.3333, 0.3532], ["H", 0.6667, 0.6667, 0.3532], ["H", 0.8333, 0.0, 0.3532], ["H", 0.6667, 0.1667, 0.3532], ["H", 0.8333, 0.5, 0.3532], ["H", 0.0, 0.8333, 0.3532], ["H", 0.0, 0.3333, 0.3532], ["Si", 0.999, 0.5015, 0.0], ["Si", 0.1663, 0.8408, 0.9983], ["Si", 0.9944, 0.9974, 0.9973], ["Si", 0.1687, 0.3407, 0.9991], ["Si", 0.3342, 0.6662, 0.0021], ["Si", 0.3386, 0.1678, 0.9977], ["Si", 0.5005, 0.5007, 0.0016], ["Si", 0.6681, 0.8322, 0.0032], ["Si", 0.4975, 0.9935, 0.9997], ["Si", 0.6667, 0.3358, 0.9972], ["Si", 0.8385, 0.6634, 0.9971], ["Si", 0.8333, 0.169, 0.0001], ["C", 0.1668, 0.6714, 0.0134], ["C", 0.3345, 0.0009, 0.0136], ["C", 0.1667, 0.1667, 0.0105], ["C", 0.3342, 0.5011, 0.0158], ["C", 0.5004, 0.8322, 0.0156], ["C", 0.5003, 0.3324, 0.0137], ["C", 0.6721, 0.6662, 0.014], ["C", 0.8351, 0.002, 0.0147], ["C", 0.6633, 0.1659, 0.0125], ["C", 0.8323, 0.4981, 0.0138], ["C", 0.9991, 0.8347, 0.0127], ["C", 0.9999, 0.3354, 0.0142], ["Si", 0.1663, 0.6679, 0.0566], ["Si", 0.3335, 0.0003, 0.0565], ["Si", 0.1667, 0.1664, 0.0554], ["Si", 0.3332, 0.4999, 0.0575], ["Si", 0.4999, 0.8334, 0.0577], ["Si", 0.5, 0.3324, 0.0564], ["Si", 0.6685, 0.6663, 0.0568], ["Si", 0.8346, 0.0007, 0.057], ["Si", 0.6658, 0.1669, 0.056], ["Si", 0.8327, 0.4994, 0.0564], ["Si", 0.9996, 0.8335, 0.056], ["Si", 0.9999, 0.3339, 0.0567], ["C", 0.1667, 0.5, 0.071], ["C", 0.3333, 0.8333, 0.071], ["C", 0.1667, 1.0, 0.071], ["C", 0.3333, 0.3333, 0.071], ["C", 0.5, 0.6667, 0.071], ["C", 0.5, 0.1667, 0.071], ["C", 0.6667, 0.5, 0.071], ["C", 0.8333, 0.8333, 0.071], ["C", 0.6667, 1.0, 0.071], ["C", 0.8333, 0.3333, 0.071], ["C", 0.0, 0.6667, 0.071], ["C", 0.0, 0.1667, 0.071], ["Si", 0.1667, 0.5, 0.1138], ["Si", 0.3333, 0.8333, 0.1138], ["Si", 0.1667, 1.0, 0.1138], ["Si", 0.3333, 0.3333, 0.1138], ["Si", 0.5, 0.6667, 0.1138], ["Si", 0.5, 0.1667, 0.1138], ["Si", 0.6667, 0.5, 0.1138], ["Si", 0.8333, 0.8333, 0.1138], ["Si", 0.6667, 1.0, 0.1138], ["Si", 0.8333, 0.3333, 0.1138], ["Si", 0.0, 0.6667, 0.1138], ["Si", 0.0, 0.1667, 0.1138], ["C", 0.1667, 0.6667, 0.128], ["C", 0.3333, 0.0, 0.128], ["C", 0.1667, 0.1667, 0.128], ["C", 0.3333, 0.5, 0.128], ["C", 0.5, 0.8333, 0.128], ["C", 0.5, 0.3333, 0.128], ["C", 0.6667, 0.6667, 0.128], ["C", 0.8333, 0.0, 0.128], ["C", 0.6667, 0.1667, 0.128], ["C", 0.8333, 0.5, 0.128], ["C", 0.0, 0.8333, 0.128], ["C", 0.0, 0.3333, 0.128], ["Si", 0.1667, 0.6667, 0.1707], ["Si", 0.3333, 0.0, 0.1707], ["Si", 0.1667, 0.1667, 0.1707], ["Si", 0.3333, 0.5, 0.1707], ["Si", 0.5, 0.8333, 0.1707], ["Si", 0.5, 0.3333, 0.1707], ["Si", 0.6667, 0.6667, 0.1707], ["Si", 0.8333, 0.0, 0.1707], ["Si", 0.6667, 0.1667, 0.1707], ["Si", 0.8333, 0.5, 0.1707], ["Si", 0.0, 0.8333, 0.1707], ["Si", 0.0, 0.3333, 0.1707], ["C", 1.0, 0.5, 0.1848], ["C", 0.1667, 0.8333, 0.1848], ["C", 0.0, 0.0, 0.1848], ["C", 0.1667, 0.3333, 0.1848], ["C", 0.3333, 0.6667, 0.1848], ["C", 0.3333, 0.1667, 0.1848], ["C", 0.5, 0.5, 0.1848], ["C", 0.6667, 0.8333, 0.1848], ["C", 0.5, 1.0, 0.1848], ["C", 0.6667, 0.3333, 0.1848], ["C", 0.8333, 0.6667, 0.1848], ["C", 0.8333, 0.1667, 0.1848], ["Si", 1.0, 0.5, 0.2276], ["Si", 0.1667, 0.8333, 0.2276], ["Si", 0.0, 0.0, 0.2276], ["Si", 0.1667, 0.3333, 0.2276], ["Si", 0.3333, 0.6667, 0.2276], ["Si", 0.3333, 0.1667, 0.2276], ["Si", 0.5, 0.5, 0.2276], ["Si", 0.6667, 0.8333, 0.2276], ["Si", 0.5, 1.0, 0.2276], ["Si", 0.6667, 0.3333, 0.2276], ["Si", 0.8333, 0.6667, 0.2276], ["Si", 0.8333, 0.1667, 0.2276], ["C", 0.1667, 0.6667, 0.2418], ["C", 0.3333, 0.0, 0.2418], ["C", 0.1667, 0.1667, 0.2418], ["C", 0.3333, 0.5, 0.2418], ["C", 0.5, 0.8333, 0.2418], ["C", 0.5, 0.3333, 0.2418], ["C", 0.6667, 0.6667, 0.2418], ["C", 0.8333, 0.0, 0.2418], ["C", 0.6667, 0.1667, 0.2418], ["C", 0.8333, 0.5, 0.2418], ["C", 0.0, 0.8333, 0.2418], ["C", 0.0, 0.3333, 0.2418], ["H", 0.1667, 0.6667, 0.266], ["H", 0.3333, 0.0, 0.266], ["H", 0.1667, 0.1667, 0.266], ["H", 0.3333, 0.5, 0.266], ["H", 0.5, 0.8333, 0.266], ["H", 0.5, 0.3333, 0.266], ["H", 0.6667, 0.6667, 0.266], ["H", 0.8333, 0.0, 0.266], ["H", 0.6667, 0.1667, 0.266], ["H", 0.8333, 0.5, 0.266], ["H", 0.0, 0.8333, 0.266], ["H", 0.0, 0.3333, 0.266], ["O", 0.0741, 0.6659, 0.8657], ["Al", 0.1769, 0.18, 0.7839], ["Al", 0.5294, 0.0397, 0.6939], ["O", 0.3548, 0.6852, 0.6576], ["Al", 0.7259, 0.5155, 0.7305], ["Al", 0.9889, 0.6442, 0.9337], ["O", 0.3689, 0.043, 0.7033], ["O", 0.6368, 0.7473, 0.7489], ["O", 0.0723, 0.7156, 0.7115], ["Al", 0.6916, 0.4238, 0.925], ["Be", 0.0027, 0.5441, 0.722], ["O", 0.3351, 0.4784, 0.7585], ["O", 0.6638, 0.8423, 0.9661], ["O", 0.4691, 0.019, 0.6552], ["O", 0.5047, 0.4427, 0.8574], ["O", 0.6529, 0.0681, 0.8688], ["O", 0.0546, 0.8643, 0.8437], ["Be", 0.3182, 0.0256, 0.6686], ["O", 0.3405, 0.6675, 0.9646], ["Al", 0.3525, 0.1881, 0.9208], ["Al", 0.1662, 0.5172, 0.9446], ["O", 0.2872, 0.1352, 0.8032], ["Al", 0.338, 0.022, 0.8178], ["Al", 0.2511, 0.0444, 0.7307], ["O", 0.3554, 0.1504, 0.9606], ["O", 0.7916, 0.6057, 0.7666], ["O", 0.085, 0.9769, 0.7075], ["Be", 0.0696, 0.9265, 0.9347], ["Be", 0.9636, 0.3063, 0.8982], ["O", 0.5644, 0.5938, 0.8057], ["Be", 0.453, 0.7076, 0.8811], ["O", 0.7181, 0.0312, 0.7628], ["O", 0.7915, 0.1513, 0.8126], ["O", 0.9053, 0.1326, 0.9067], ["Al", 0.2199, 0.6717, 0.8846], ["O", 0.8867, 0.9673, 0.8671], ["Al", 0.4851, 0.5259, 0.9292], ["O", 0.7059, 0.3462, 0.8472], ["O", 0.4701, 0.9549, 0.9621], ["O", 0.012, 0.5147, 0.9628], ["Al", 0.7919, 0.3317, 0.6819], ["O", 0.0005, 0.0346, 0.6538], ["Be", 0.4601, 0.7343, 0.6846], ["Be", 0.3851, 0.3718, 0.7443], ["Al", 0.3742, 0.516, 0.7973], ["O", 0.8628, 0.4902, 0.9076], ["O", 0.5026, 0.5017, 0.9657], ["Al", 0.534, 0.2992, 0.8626], ["O", 0.5569, 0.5343, 0.6554], ["O", 0.7322, 0.3255, 0.7753], ["O", 0.0236, 0.1029, 0.816], ["O", 0.5991, 0.7395, 0.8617], ["O", 0.0062, 0.1125, 0.7616], ["O", 0.9469, 0.5721, 0.8193], ["O", 0.8648, 0.701, 0.6573], ["Al", 0.6721, 0.912, 0.7319], ["Al", 0.1091, 0.3975, 0.6812], ["O", 0.8248, 0.646, 0.8631], ["O", 0.4358, 0.615, 0.7074], ["Al", 0.6668, 0.1452, 0.7836], ["O", 0.6582, 0.9284, 0.9188], ["O", 0.0045, 0.7979, 0.9112], ["O", 0.3518, 0.3607, 0.9128], ["Al", 0.8691, 0.5031, 0.7846], ["O", 0.1769, 0.3752, 0.9636], ["Al", 0.145, 0.7489, 0.7494], ["O", 0.3974, 0.8257, 0.8784], ["O", 0.1715, 0.8717, 0.9606], ["O", 0.2264, 0.3479, 0.807], ["Al", 0.8305, 0.0113, 0.6703], ["Be", 0.541, 0.6967, 0.8289], ["O", 0.0172, 0.5687, 0.7585], ["Be", 0.3423, 0.9824, 0.9485], ["O", 0.2923, 0.155, 0.6554], ["Al", 0.014, 0.0867, 0.7229], ["O", 0.1659, 0.6615, 0.9217], ["Al", 0.8845, 0.5064, 0.8621], ["O", 0.367, 0.0204, 0.9139], ["Al", 0.8126, 0.0081, 0.9457], ["Al", 0.301, 0.5875, 0.7341], ["O", 0.1836, 0.3395, 0.6518], ["Al", 0.3696, 0.8153, 0.7927], ["Al", 0.7695, 0.2227, 0.8473], ["O", 0.8112, 0.8661, 0.8018], ["O", 0.1983, 0.9216, 0.7592], ["Be", 0.7005, 0.6219, 0.6724], ["O", 0.6866, 0.8521, 0.6549], ["O", 0.6682, 0.3457, 0.9606], ["O", 0.6787, 0.3426, 0.6555], ["O", 0.2687, 0.2085, 0.7451], ["O", 0.647, 0.5612, 0.9123], ["O", 0.8325, 0.1638, 0.6542], ["O", 0.8384, 0.4621, 0.711], ["Al", 0.2516, 0.4056, 0.8879], ["O", 0.0879, 0.23, 0.697], ["O", 0.7242, 0.6488, 0.7057], ["Al", 0.0402, 0.099, 0.8906], ["O", 0.5445, 0.2789, 0.9025], ["O", 0.9261, 0.3427, 0.8664], ["O", 0.1545, 0.0762, 0.9143], ["O", 0.1147, 0.4065, 0.9102], ["O", 0.4276, 0.1057, 0.8527], ["O", 0.9863, 0.4467, 0.6597], ["Al", 0.6502, 0.6008, 0.8732], ["Al", 0.7442, 0.9846, 0.8848], ["O", 0.8623, 0.6558, 0.9609], ["O", 0.3016, 0.5685, 0.869], ["Be", 0.9893, 0.7648, 0.8763], ["O", 0.5387, 0.4494, 0.7341], ["O", 0.238, 0.8256, 0.8146], ["O", 0.135, 0.5044, 0.713], ["O", 0.8325, 0.9862, 0.7092], ["O", 0.9638, 0.9786, 0.959], ["O", 0.1511, 0.2452, 0.8662], ["O", 0.6966, 0.1756, 0.7027], ["O", 0.4839, 0.0127, 0.7942], ["Be", 0.153, 0.1846, 0.6674], ["Al", 0.8642, 0.0562, 0.7901], ["Be", 0.0814, 0.7307, 0.8315], ["Al", 0.4643, 0.0119, 0.883], ["Al", 0.9403, 0.9233, 0.8328], ["Al", 0.7066, 0.7004, 0.7807], ["O", 0.3093, 0.7365, 0.7553], ["O", 0.1699, 0.8709, 0.657], ["Be", 0.137, 0.2459, 0.8326], ["Be", 0.5732, 0.615, 0.7226], ["Al", 0.5045, 0.8101, 0.9444], ["O", 0.4554, 0.665, 0.9162], ["Al", 0.0254, 0.8077, 0.6854], ["O", 0.8306, 0.1591, 0.9637], ["O", 0.4124, 0.6942, 0.81], ["O", 0.5367, 0.8839, 0.7041]]}, "structure_after_r2scan": {"lattice_angstrom": [[9.228, 5.328, 0.0], [-9.228, 5.328, 0.0], [0.0, 0.0, 44.256]], "sites_fractional": [["Si", 0.9979, 0.4914, 0.622], ["Si", 0.1666, 0.8379, 0.6198], ["Si", 0.0002, 0.0066, 0.6167], ["Si", 0.1733, 0.3397, 0.6156], ["Si", 0.3379, 0.6713, 0.6216], ["Si", 0.3283, 0.1692, 0.6189], ["Si", 0.5105, 0.5076, 0.6203], ["Si", 0.6684, 0.8359, 0.6183], ["Si", 0.4963, 0.0038, 0.619], ["Si", 0.6656, 0.335, 0.6198], ["Si", 0.8411, 0.6744, 0.6195], ["Si", 0.833, 0.1682, 0.6177], ["C", 0.165, 0.6661, 0.6085], ["C", 0.3309, 0.0025, 0.6047], ["C", 0.1671, 0.1703, 0.6031], ["C", 0.3411, 0.5076, 0.6053], ["C", 0.5007, 0.8375, 0.6059], ["C", 0.4988, 0.3344, 0.606], ["C", 0.6736, 0.6722, 0.6046], ["C", 0.8327, 0.0025, 0.6036], ["C", 0.6659, 0.1686, 0.6051], ["C", 0.8364, 0.5028, 0.6069], ["C", 0.0031, 0.839, 0.6049], ["C", 0.0014, 0.3342, 0.6043], ["Si", 0.1659, 0.6659, 0.5636], ["Si", 0.3327, 0.0004, 0.5622], ["Si", 0.167, 0.167, 0.5612], ["Si", 0.3357, 0.5022, 0.5626], ["Si", 0.4999, 0.8339, 0.5628], ["Si", 0.4995, 0.3333, 0.5628], ["Si", 0.668, 0.6676, 0.5623], ["Si", 0.8329, 0.0002, 0.5616], ["Si", 0.666, 0.1665, 0.5624], ["Si", 0.8344, 0.5006, 0.5631], ["Si", 0.0003, 0.8341, 0.5621], ["Si", 0.9998, 0.3338, 0.5619], ["C", 0.1667, 0.5, 0.5482], ["C", 0.3333, 0.8333, 0.5482], ["C", 0.1667, 1.0, 0.5482], ["C", 0.3333, 0.3333, 0.5482], ["C", 0.5, 0.6667, 0.5482], ["C", 0.5, 0.1667, 0.5482], ["C", 0.6667, 0.5, 0.5482], ["C", 0.8333, 0.8333, 0.5482], ["C", 0.6667, 1.0, 0.5482], ["C", 0.8333, 0.3333, 0.5482], ["C", 0.0, 0.6667, 0.5482], ["C", 0.0, 0.1667, 0.5482], ["Si", 0.1667, 0.5, 0.5054], ["Si", 0.3333, 0.8333, 0.5054], ["Si", 0.1667, 1.0, 0.5054], ["Si", 0.3333, 0.3333, 0.5054], ["Si", 0.5, 0.6667, 0.5054], ["Si", 0.5, 0.1667, 0.5054], ["Si", 0.6667, 0.5, 0.5054], ["Si", 0.8333, 0.8333, 0.5054], ["Si", 0.6667, 1.0, 0.5054], ["Si", 0.8333, 0.3333, 0.5054], ["Si", 0.0, 0.6667, 0.5054], ["Si", 0.0, 0.1667, 0.5054], ["C", 0.1667, 0.6667, 0.4912], ["C", 0.3333, 0.0, 0.4912], ["C", 0.1667, 0.1667, 0.4912], ["C", 0.3333, 0.5, 0.4912], ["C", 0.5, 0.8333, 0.4912], ["C", 0.5, 0.3333, 0.4912], ["C", 0.6667, 0.6667, 0.4912], ["C", 0.8333, 0.0, 0.4912], ["C", 0.6667, 0.1667, 0.4912], ["C", 0.8333, 0.5, 0.4912], ["C", 0.0, 0.8333, 0.4912], ["C", 0.0, 0.3333, 0.4912], ["Si", 0.1667, 0.6667, 0.4485], ["Si", 0.3333, 0.0, 0.4485], ["Si", 0.1667, 0.1667, 0.4485], ["Si", 0.3333, 0.5, 0.4485], ["Si", 0.5, 0.8333, 0.4485], ["Si", 0.5, 0.3333, 0.4485], ["Si", 0.6667, 0.6667, 0.4485], ["Si", 0.8333, 0.0, 0.4485], ["Si", 0.6667, 0.1667, 0.4485], ["Si", 0.8333, 0.5, 0.4485], ["Si", 0.0, 0.8333, 0.4485], ["Si", 0.0, 0.3333, 0.4485], ["C", 1.0, 0.5, 0.4344], ["C", 0.1667, 0.8333, 0.4344], ["C", 0.0, 0.0, 0.4344], ["C", 0.1667, 0.3333, 0.4344], ["C", 0.3333, 0.6667, 0.4344], ["C", 0.3333, 0.1667, 0.4344], ["C", 0.5, 0.5, 0.4344], ["C", 0.6667, 0.8333, 0.4344], ["C", 0.5, 1.0, 0.4344], ["C", 0.6667, 0.3333, 0.4344], ["C", 0.8333, 0.6667, 0.4344], ["C", 0.8333, 0.1667, 0.4344], ["Si", 1.0, 0.5, 0.3916], ["Si", 0.1667, 0.8333, 0.3916], ["Si", 0.0, 0.0, 0.3916], ["Si", 0.1667, 0.3333, 0.3916], ["Si", 0.3333, 0.6667, 0.3916], ["Si", 0.3333, 0.1667, 0.3916], ["Si", 0.5, 0.5, 0.3916], ["Si", 0.6667, 0.8333, 0.3916], ["Si", 0.5, 1.0, 0.3916], ["Si", 0.6667, 0.3333, 0.3916], ["Si", 0.8333, 0.6667, 0.3916], ["Si", 0.8333, 0.1667, 0.3916], ["C", 0.1667, 0.6667, 0.3774], ["C", 0.3333, 0.0, 0.3774], ["C", 0.1667, 0.1667, 0.3774], ["C", 0.3333, 0.5, 0.3774], ["C", 0.5, 0.8333, 0.3774], ["C", 0.5, 0.3333, 0.3774], ["C", 0.6667, 0.6667, 0.3774], ["C", 0.8333, 0.0, 0.3774], ["C", 0.6667, 0.1667, 0.3774], ["C", 0.8333, 0.5, 0.3774], ["C", 0.0, 0.8333, 0.3774], ["C", 0.0, 0.3333, 0.3774], ["H", 0.1667, 0.6667, 0.3532], ["H", 0.3333, 0.0, 0.3532], ["H", 0.1667, 0.1667, 0.3532], ["H", 0.3333, 0.5, 0.3532], ["H", 0.5, 0.8333, 0.3532], ["H", 0.5, 0.3333, 0.3532], ["H", 0.6667, 0.6667, 0.3532], ["H", 0.8333, 0.0, 0.3532], ["H", 0.6667, 0.1667, 0.3532], ["H", 0.8333, 0.5, 0.3532], ["H", 0.0, 0.8333, 0.3532], ["H", 0.0, 0.3333, 0.3532], ["Si", 0.9965, 0.4969, 0.0006], ["Si", 0.1637, 0.8363, 0.9989], ["Si", 0.9919, 0.9935, 0.9979], ["Si", 0.1672, 0.3366, 0.9996], ["Si", 0.3315, 0.6625, 0.0023], ["Si", 0.3365, 0.1638, 0.9979], ["Si", 0.4987, 0.4976, 0.002], ["Si", 0.6654, 0.8284, 0.0038], ["Si", 0.4961, 0.9901, 0.0002], ["Si", 0.6646, 0.3321, 0.9977], ["Si", 0.8371, 0.6603, 0.9977], ["Si", 0.8314, 0.1649, 0.0003], ["C", 0.1644, 0.6676, 0.0136], ["C", 0.3327, 0.9975, 0.0138], ["C", 0.1652, 0.1633, 0.0106], ["C", 0.3327, 0.4981, 0.016], ["C", 0.4981, 0.8286, 0.0159], ["C", 0.4983, 0.3293, 0.0138], ["C", 0.6704, 0.6632, 0.0142], ["C", 0.8328, 0.9984, 0.015], ["C", 0.6622, 0.163, 0.0126], ["C", 0.8304, 0.4947, 0.0141], ["C", 0.9976, 0.8318, 0.0132], ["C", 0.998, 0.3313, 0.0145], ["Si", 0.166, 0.6673, 0.0566], ["Si", 0.3333, 0.9998, 0.0565], ["Si", 0.1664, 0.1658, 0.0555], ["Si", 0.333, 0.4995, 0.0575], ["Si", 0.4994, 0.8327, 0.0578], ["Si", 0.4996, 0.3319, 0.0564], ["Si", 0.6683, 0.6658, 0.0568], ["Si", 0.8342, 0.0001, 0.0571], ["Si", 0.6655, 0.1664, 0.0561], ["Si", 0.8323, 0.4988, 0.0565], ["Si", 0.9993, 0.833, 0.0562], ["Si", 0.9995, 0.3331, 0.0568], ["C", 0.1667, 0.5, 0.071], ["C", 0.3333, 0.8333, 0.071], ["C", 0.1667, 1.0, 0.071], ["C", 0.3333, 0.3333, 0.071], ["C", 0.5, 0.6667, 0.071], ["C", 0.5, 0.1667, 0.071], ["C", 0.6667, 0.5, 0.071], ["C", 0.8333, 0.8333, 0.071], ["C", 0.6667, 1.0, 0.071], ["C", 0.8333, 0.3333, 0.071], ["C", 0.0, 0.6667, 0.071], ["C", 0.0, 0.1667, 0.071], ["Si", 0.1667, 0.5, 0.1138], ["Si", 0.3333, 0.8333, 0.1138], ["Si", 0.1667, 1.0, 0.1138], ["Si", 0.3333, 0.3333, 0.1138], ["Si", 0.5, 0.6667, 0.1138], ["Si", 0.5, 0.1667, 0.1138], ["Si", 0.6667, 0.5, 0.1138], ["Si", 0.8333, 0.8333, 0.1138], ["Si", 0.6667, 1.0, 0.1138], ["Si", 0.8333, 0.3333, 0.1138], ["Si", 0.0, 0.6667, 0.1138], ["Si", 0.0, 0.1667, 0.1138], ["C", 0.1667, 0.6667, 0.128], ["C", 0.3333, 0.0, 0.128], ["C", 0.1667, 0.1667, 0.128], ["C", 0.3333, 0.5, 0.128], ["C", 0.5, 0.8333, 0.128], ["C", 0.5, 0.3333, 0.128], ["C", 0.6667, 0.6667, 0.128], ["C", 0.8333, 0.0, 0.128], ["C", 0.6667, 0.1667, 0.128], ["C", 0.8333, 0.5, 0.128], ["C", 0.0, 0.8333, 0.128], ["C", 0.0, 0.3333, 0.128], ["Si", 0.1667, 0.6667, 0.1707], ["Si", 0.3333, 0.0, 0.1707], ["Si", 0.1667, 0.1667, 0.1707], ["Si", 0.3333, 0.5, 0.1707], ["Si", 0.5, 0.8333, 0.1707], ["Si", 0.5, 0.3333, 0.1707], ["Si", 0.6667, 0.6667, 0.1707], ["Si", 0.8333, 0.0, 0.1707], ["Si", 0.6667, 0.1667, 0.1707], ["Si", 0.8333, 0.5, 0.1707], ["Si", 0.0, 0.8333, 0.1707], ["Si", 0.0, 0.3333, 0.1707], ["C", 1.0, 0.5, 0.1848], ["C", 0.1667, 0.8333, 0.1848], ["C", 0.0, 0.0, 0.1848], ["C", 0.1667, 0.3333, 0.1848], ["C", 0.3333, 0.6667, 0.1848], ["C", 0.3333, 0.1667, 0.1848], ["C", 0.5, 0.5, 0.1848], ["C", 0.6667, 0.8333, 0.1848], ["C", 0.5, 1.0, 0.1848], ["C", 0.6667, 0.3333, 0.1848], ["C", 0.8333, 0.6667, 0.1848], ["C", 0.8333, 0.1667, 0.1848], ["Si", 1.0, 0.5, 0.2276], ["Si", 0.1667, 0.8333, 0.2276], ["Si", 0.0, 0.0, 0.2276], ["Si", 0.1667, 0.3333, 0.2276], ["Si", 0.3333, 0.6667, 0.2276], ["Si", 0.3333, 0.1667, 0.2276], ["Si", 0.5, 0.5, 0.2276], ["Si", 0.6667, 0.8333, 0.2276], ["Si", 0.5, 1.0, 0.2276], ["Si", 0.6667, 0.3333, 0.2276], ["Si", 0.8333, 0.6667, 0.2276], ["Si", 0.8333, 0.1667, 0.2276], ["C", 0.1667, 0.6667, 0.2418], ["C", 0.3333, 0.0, 0.2418], ["C", 0.1667, 0.1667, 0.2418], ["C", 0.3333, 0.5, 0.2418], ["C", 0.5, 0.8333, 0.2418], ["C", 0.5, 0.3333, 0.2418], ["C", 0.6667, 0.6667, 0.2418], ["C", 0.8333, 0.0, 0.2418], ["C", 0.6667, 0.1667, 0.2418], ["C", 0.8333, 0.5, 0.2418], ["C", 0.0, 0.8333, 0.2418], ["C", 0.0, 0.3333, 0.2418], ["H", 0.1667, 0.6667, 0.266], ["H", 0.3333, 0.0, 0.266], ["H", 0.1667, 0.1667, 0.266], ["H", 0.3333, 0.5, 0.266], ["H", 0.5, 0.8333, 0.266], ["H", 0.5, 0.3333, 0.266], ["H", 0.6667, 0.6667, 0.266], ["H", 0.8333, 0.0, 0.266], ["H", 0.6667, 0.1667, 0.266], ["H", 0.8333, 0.5, 0.266], ["H", 0.0, 0.8333, 0.266], ["H", 0.0, 0.3333, 0.266], ["O", 0.0612, 0.6423, 0.8657], ["Al", 0.1632, 0.1554, 0.7845], ["Al", 0.5187, 0.02, 0.6943], ["O", 0.345, 0.6754, 0.658], ["Al", 0.7115, 0.4953, 0.7299], ["Al", 0.9772, 0.6242, 0.9338], ["O", 0.3602, 0.0274, 0.7037], ["O", 0.6226, 0.725, 0.7488], ["O", 0.06, 0.6969, 0.7114], ["Al", 0.6797, 0.4013, 0.9244], ["Be", 0.9875, 0.5248, 0.7219], ["O", 0.3191, 0.4535, 0.7588], ["O", 0.659, 0.8363, 0.9668], ["O", 0.4641, 0.0095, 0.6557], ["O", 0.4926, 0.4187, 0.8573], ["O", 0.6425, 0.0487, 0.8694], ["O", 0.0412, 0.8406, 0.8441], ["Be", 0.314, 0.0171, 0.6687], ["O", 0.3347, 0.6613, 0.9649], ["Al", 0.3442, 0.1711, 0.9209], ["Al", 0.1594, 0.5052, 0.9448], ["O", 0.2731, 0.1106, 0.8038], ["Al", 0.3244, 0.9972, 0.8179], ["Al", 0.2396, 0.0235, 0.7309], ["O", 0.3528, 0.1436, 0.9609], ["O", 0.7731, 0.5795, 0.7665], ["O", 0.0737, 0.9583, 0.7081], ["Be", 0.0659, 0.9068, 0.9352], ["Be", 0.9542, 0.2879, 0.8983], ["O", 0.549, 0.5693, 0.8055], ["Be", 0.4422, 0.6865, 0.8815], ["O", 0.7061, 0.0067, 0.7632], ["O", 0.777, 0.1231, 0.8132], ["O", 0.8966, 0.1136, 0.9071], ["Al", 0.2085, 0.6504, 0.8843], ["O", 0.8734, 0.9408, 0.8685], ["Al", 0.4762, 0.51, 0.9296], ["O", 0.6941, 0.3233, 0.8473], ["O", 0.4668, 0.9472, 0.9629], ["O", 0.0066, 0.5043, 0.9634], ["Al", 0.7798, 0.3113, 0.6817], ["O", 0.9974, 0.0289, 0.6543], ["Be", 0.4428, 0.7146, 0.6858], ["Be", 0.3694, 0.3492, 0.7437], ["Al", 0.358, 0.4897, 0.7977], ["O", 0.8522, 0.4697, 0.9079], ["O", 0.4997, 0.4986, 0.9662], ["Al", 0.5214, 0.275, 0.8619], ["O", 0.5505, 0.5297, 0.6557], ["O", 0.7205, 0.2996, 0.7766], ["O", 0.0076, 0.0765, 0.817], ["O", 0.5855, 0.7136, 0.8617], ["O", 0.9934, 0.0873, 0.7624], ["O", 0.9335, 0.5489, 0.8193], ["O", 0.86, 0.6936, 0.6579], ["Al", 0.6624, 0.8916, 0.7319], ["Al", 0.0995, 0.3843, 0.6812], ["O", 0.8126, 0.6224, 0.8636], ["O", 0.4181, 0.5921, 0.7078], ["Al", 0.6537, 0.119, 0.7841], ["O", 0.6494, 0.9161, 0.9194], ["O", 0.9955, 0.7789, 0.9111], ["O", 0.3418, 0.3432, 0.9137], ["Al", 0.8536, 0.4793, 0.7846], ["O", 0.1761, 0.3696, 0.9642], ["Al", 0.1323, 0.7277, 0.7494], ["O", 0.3861, 0.8041, 0.8785], ["O", 0.1685, 0.8645, 0.961], ["O", 0.2115, 0.3218, 0.8077], ["Al", 0.8288, 0.0064, 0.6708], ["Be", 0.5264, 0.6711, 0.829], ["O", 0.0009, 0.5492, 0.7584], ["Be", 0.3385, 0.9692, 0.949], ["O", 0.2895, 0.1481, 0.6562], ["Al", 0.0068, 0.0719, 0.7233], ["O", 0.1565, 0.6451, 0.9215], ["Al", 0.8727, 0.4836, 0.8619], ["O", 0.36, 0.0025, 0.9145], ["Al", 0.8076, 0.9992, 0.9463], ["Al", 0.2842, 0.563, 0.7348], ["O", 0.1813, 0.333, 0.6526], ["Al", 0.3552, 0.7896, 0.7934], ["Al", 0.7585, 0.2009, 0.8472], ["O", 0.7953, 0.8402, 0.8024], ["O", 0.187, 0.9003, 0.7592], ["Be", 0.6945, 0.6128, 0.6723], ["O", 0.6857, 0.8494, 0.6552], ["O", 0.664, 0.3384, 0.9611], ["O", 0.6719, 0.3339, 0.656], ["O", 0.2547, 0.1859, 0.7456], ["O", 0.6355, 0.5395, 0.9122], ["O", 0.8317, 0.1618, 0.6554], ["O", 0.8237, 0.4398, 0.7112], ["Al", 0.2383, 0.3827, 0.8886], ["O", 0.0805, 0.2165, 0.6976], ["O", 0.7112, 0.6306, 0.7059], ["Al", 0.0291, 0.0742, 0.8913], ["O", 0.5337, 0.2579, 0.9021], ["O", 0.9143, 0.3217, 0.8666], ["O", 0.1468, 0.0567, 0.9149], ["O", 0.1035, 0.3877, 0.911], ["O", 0.4144, 0.0814, 0.8529], ["O", 0.9839, 0.4418, 0.6597], ["Al", 0.6373, 0.5766, 0.873], ["Al", 0.7357, 0.9674, 0.8855], ["O", 0.8642, 0.6522, 0.9617], ["O", 0.2908, 0.5463, 0.8699], ["Be", 0.9769, 0.742, 0.8765], ["O", 0.5236, 0.4276, 0.7337], ["O", 0.2244, 0.8011, 0.8152], ["O", 0.1187, 0.4831, 0.7139], ["O", 0.825, 0.9736, 0.7096], ["O", 0.9573, 0.9701, 0.9599], ["O", 0.1381, 0.2215, 0.8671], ["O", 0.6856, 0.156, 0.703], ["O", 0.4709, 0.9864, 0.7949], ["Be", 0.1493, 0.1765, 0.6676], ["Al", 0.8503, 0.0301, 0.7907], ["Be", 0.0673, 0.7068, 0.8316], ["Al", 0.4532, 0.99, 0.8832], ["Al", 0.9238, 0.8964, 0.8336], ["Al", 0.6907, 0.6761, 0.7806], ["O", 0.2928, 0.7105, 0.7561], ["O", 0.1663, 0.8628, 0.6574], ["Be", 0.1223, 0.2198, 0.8335], ["Be", 0.5572, 0.5929, 0.7223], ["Al", 0.499, 0.7985, 0.9447], ["O", 0.4495, 0.6508, 0.9168], ["Al", 0.0203, 0.7946, 0.6852], ["O", 0.8283, 0.1518, 0.964], ["O", 0.3951, 0.6669, 0.8109], ["O", 0.5227, 0.863, 0.7053]]}, "definitions": "The barrier for holes is the channel's valence edge less the insulator's, and that for electrons is the insulator's conduction edge less the channel's. By our own rule, the glass's valence edge passes over one filled level for every 20 anions, which in oxides usually puts it 0.2 to 0.7 eV under the highest, and with nitrogen can put it further. Its conduction edge passes over up to as many empty levels that are spread over fewer than ten atoms.", "run_times": ["r²SCAN and HSE06 on the channel's crystal (8 atoms): 8 s on 16 vCPUs (Intel Xeon).", "melt, quench and vibrations of the glass with PET-MAD, 6 runs (134 atoms): 1,750 to 2,989 s each on 4 vCPUs (AMD EPYC, Intel Xeon).", "r²SCAN relaxation of the glass in the DFT code, 6 runs (134 atoms): 201 to 443 s each on 16 vCPUs (AMD EPYC, Intel Xeon).", "levels of the glass in the DFT code, once with HSE06 and twice with dielectric-dependent PBE0, 6 runs (134 atoms): 182 to 799 s each on 16 vCPUs (AMD EPYC, Intel Xeon).", "melt and quench of the insulator on the channel with PET-MAD, 10 runs (300 atoms): 717 to 1,975 s each on 16 vCPUs (AMD EPYC, Intel Xeon).", "r²SCAN relaxation of the stack in the DFT code, 10 runs (396 atoms): 125 to 589 s each on 16 vCPUs (AMD EPYC, Intel Xeon)."]}